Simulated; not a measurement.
{"property": "hyperfine couplings of a paramagnetic defect, as ESR and ENDOR would see them", "host": "tetragonal SrTiO₃", "formula": "SrTiO3", "defect": "Al on a site of Ti", "symbol": "Al_Ti", "charge": 0, "spin_S": "1/2", "method": "Every coupling is calculated by DFT, and not measured, in the plane-wave PAW program VASP 6.6.1 (a patched build), with the tensors as in Szász, Hornos, Marsman and Gali (Phys. Rev. B 88, 075202). Each is under its method's name: the screened hybrid HSE06; DD-PBE0, an unscreened hybrid with a share of 1/ε∞ = 0.177 of exact exchange (with ε∞ from r²SCAN in our DFT code); the meta-GGA r²SCAN; or the GGA PBEsol. With less exact exchange a trapped carrier tends to spread further. The cell has 130 sites, on r²SCAN's lattice from our DFT code, with the Γ point alone, a cutoff of 400 eV and the PAW files Al_GW, O, Sr_sv_GW and Ti_sv. The starting structure and the spin came from an earlier search over sites, shapes and spins, in r²SCAN and HSE06 in our DFT code. HSE06 relaxed it at that spin, aiming at forces under 0.05 eV/Å. Each method was then made self-consistent at that one structure and spin, from HSE06's orbitals. The contact term includes VASP's perturbative term for the core's polarisation at O and Ti, which VASP finds with a GGA's potential in every method. It leaves out the frozen core's polarisation at Al and Sr. The calculation is scalar-relativistic, with no spin–orbit coupling, and so has no g shift and no orbital term. It has no vibrations either. Nuclear spins, moments and abundances are from EasySpin's table, after Stone (IAEA INDC(NDS)-0658 and 0650).", "lab_check": "For nuclei other than transition-metal guests' own, the method passed its check against 73 measured couplings of 45 centres: HSE06's median error in a coupling's size was 7%, with 65 within 30%. DD-PBE0's was 7%, r²SCAN's 10% and PBEsol's 19%. HSE06's median error in 16 measured quadrupole couplings' sizes was 8%, and 58 of 71 centres had the point group of their source's model. Signs weren't checked, and many of the measured values were read from abstracts or from others' tables. Another 8 measured centres have no finished calculation.", "known_error": "In tests in HSE06 on a few centres, the largest coupling of the atom with the most spin changed by up to 7% in a cell twice as large (5 centres, in SiC, AlN, Si₃N₄ and HfO₂), by up to 3% with a higher cutoff and finer grids (9 centres), and by under 1% when relaxed further (10). In the first two of those tests, weaker couplings changed by up to 11% and 6%. All of those were at the Γ point. For five more centres in smaller cells of InGaZnO₄, In₂O₃ and ZnO, three of them at a mean-value point, the higher cutoff and finer grids changed none by over 4%. In narrower gaps the spin reaches further, and the errors are larger: for Se⁺ in Si, in PBEsol, 512 sites on a mesh changed the nearest Si's coupling by about 20%, and a weaker one by over a factor of two. Each PAW file was tested on a few small radicals or free ions, against all-electron X2C in PySCF in the same functional, with the coupling's operator by our own code. Each isotope below has VASP's error in a for the worst test with s-like spin, and for the worst with pure p or d spin, whose a comes from polarisation alone, where there was such a test. Those errors are percentages of the all-electron HSE06 value, and a positive one lies on the side away from zero. With p or d spin, much of r²SCAN's and PBEsol's difference from HSE06 in a is this error in the core's treatment, so b and the atoms' spins compare the functionals more fairly. The field gradients weren't tested in that way. Quadrupole couplings of B, Zn, Ga, Ge and In may be somewhat off. Searching 61 defects again, with three times the random moves, found a lower state at 7 of their 183 stable charges (4%).", "definitions": "Couplings are for H = S·A·I, with the state's whole spin S, and include the sign of the isotope's magnetic moment. The isotropic part a is the contact term. The axial part b is half of the dipolar principal value of largest size, so an axial tensor has a + 2b along its axis and a − b across it. At g = 2, 28.0 MHz splits a line by 1 mT. Vzz is the electric field gradient's principal value of largest size, and η is |Vxx − Vyy|/|Vzz|. In the methods other than HSE06, b and Vzz are from the principal values whose axes lie nearest to HSE06's. An atom's spin is the net spin, in electrons, of all the space that is nearer to it than to any other atom, so a vacancy's is shared among its neighbours. The parts by angular momentum are those within its PAW sphere, which misses much of a diffuse orbital and can take in some of a neighbour's. Places are in Å from the defect's middle. They and the axes are in the Cartesian frame of the primitive cell below. A small v is a vacancy.", "notes": ["In the search this charge was never the lowest, at any Fermi level in the gap, so it would be seen only out of equilibrium, as after light or irradiation.", "A list of an atom's neighbours stops at twelve, so more can lie within its range of lengths.", "The quadrupole coupling of Al may be somewhat too small, through its PAW file.", "In the search for starts, HSE06's perfect cell of this host gained energy by distorting, so some of the distortion here may be the host's own."], "structure_in_HSE06": {"in_words": "One Al lies on a 6-fold site of Ti, with 6 O at 1.88 to 1.95 Å.", "atoms_as_element_x_y_z_spin": ["Al 0.00 0.00 0.00 -0.01", "O 0.02 0.04 -1.88 0.00", "O -1.35 -1.33 0.10 0.10", "O 1.37 1.33 0.15 0.07", "O 0.01 -0.04 1.92 0.72", "O -1.34 1.40 0.04 0.00", "O 1.37 -1.39 0.00 0.00", "Sr 2.75 -0.01 -1.84 0.00", "Sr -0.02 2.75 -1.84 0.00", "Sr -0.03 -2.77 -1.84 0.00", "Sr -2.78 -0.01 -1.84 0.00", "Sr -0.02 2.77 2.07 0.00", "Sr -0.01 -2.79 2.06 0.00", "Sr 2.79 -0.02 2.07 0.00", "Sr -2.80 0.00 2.07 0.00"]}, "spin_on_all_atoms_by_element": {"HSE06": {"Al": -0.01, "O": 1.06, "Sr": -0.01, "Ti": -0.04}, "DD-PBE0": {"Al": -0.01, "O": 1.07, "Sr": -0.01, "Ti": -0.05}, "r²SCAN": {"Al": -0.01, "O": 1.08, "Sr": -0.01, "Ti": -0.06}, "PBEsol": {"Al": -0.01, "O": 1.08, "Sr": -0.01, "Ti": -0.06}}, "isotopes": {"²⁷Al": {"I": "5/2", "γ/2π_MHz/T": 11.103, "Q_barn": 0.1466, "natural_abundance_percent": 100.0, "tests_on_radicals": {"with s-like spin": {"all_electron_a_in_HSE06_MHz": 640, "VASP's_error_percent": {"HSE06": -1, "r²SCAN": -5, "PBEsol": 0}}, "with pure p spin": {"all_electron_a_in_HSE06_MHz": -118, "VASP's_error_percent": {"HSE06": 4, "r²SCAN": 11, "PBEsol": -4}}, "VASP's_error_in_b_in_HSE06_percent": 0}}, "¹⁷O": {"I": "5/2", "γ/2π_MHz/T": -5.774, "Q_barn": -0.0256, "natural_abundance_percent": 0.038, "tests_on_radicals": {"with s-like spin": {"all_electron_a_in_HSE06_MHz": -275, "VASP's_error_percent": {"HSE06": 3, "r²SCAN": 15, "PBEsol": 6}}, "with pure p spin": {"all_electron_a_in_HSE06_MHz": -58.8, "VASP's_error_percent": {"HSE06": 5, "r²SCAN": 69, "PBEsol": 19}}, "VASP's_error_in_b_in_HSE06_percent": 2}}, "⁸⁷Sr": {"I": "9/2", "γ/2π_MHz/T": -1.851, "Q_barn": 0.305, "natural_abundance_percent": 7.0, "tests_on_radicals": {"with s-like spin": {"all_electron_a_in_HSE06_MHz": -405, "VASP's_error_percent": {"HSE06": -2, "r²SCAN": 24, "PBEsol": -1}}, "VASP's_error_in_b_in_HSE06_percent": 8}}, "⁴⁷Ti": {"I": "5/2", "γ/2π_MHz/T": -2.404, "Q_barn": 0.302, "natural_abundance_percent": 7.44, "tests_on_radicals": {"with pure d spin": {"all_electron_a_in_HSE06_MHz": 54.8, "VASP's_error_percent": {"HSE06": 21, "r²SCAN": -7}}, "with s-like spin": {"all_electron_a_in_HSE06_MHz": -40.1, "VASP's_error_percent": {"HSE06": -18, "r²SCAN": 28, "PBEsol": -20}}, "VASP's_error_in_b_in_HSE06_percent": 6}}}, "about_the_shells": "No symmetry was imposed on the runs. The approximate point group has those of the crystal's operations that keep the nearby atoms within 0.07 Å (0.2 Å in a flexible network, if its bonds match), and the main spins and their couplings within 15%, in HSE06 or on a mesh if one was run. Spins and tensors are averaged over it, since the supercell and its k-point often have less symmetry than the defect. Where they split like nuclei by more than that, the group found is too low. A shell is the nuclei of one element that lie about as far from the defect's middle and whose principal values match within about 5% of the largest, by symmetry or by chance. Its values are their mean, and its place, neighbours and axis are those of one of them. Only the defect's own atoms, those with the most spin and the most strongly coupled are given, and none that lies nearly as close to the defect's image in the next cell. The values are for one frozen structure, whose spin can be gathered on fewer atoms than ESR finds. A real centre that hops or tunnels between like distortions shows their average, and one on another of the host's sites may differ.", "approximate_point_group": "C1", "shells": [{"nucleus": "²⁷Al", "count": 1, "role": "the defect's own", "place_Å": "0.00 0.00 0.00", "from_the_nearest_atom_with_the_most_spin_Å": 1.92, "neighbours": "6 O at 1.88 to 1.95 Å", "spin_on_each_atom": {"HSE06": -0.009, "DD-PBE0": -0.008, "r²SCAN": -0.008, "PBEsol": -0.005}, "spin_in_its_sphere_in_HSE06": {"s": -0.002, "p": -0.004, "d": -0.003}, "isotropic_a_MHz": {"HSE06": -19.1, "DD-PBE0": -17.8, "r²SCAN": -16.5, "PBEsol": -13.6}, "axial_b_MHz": {"HSE06": 0.85, "DD-PBE0": 0.74, "r²SCAN": 0.54, "PBEsol": 0.45}, "principal_values_in_HSE06_MHz": [-20.0, -19.8, -17.4], "axis_of_b_in_HSE06": "0.02 0.00 1.00", "quadrupole_coupling_eQVzz/h_MHz": {"HSE06": 2.51, "DD-PBE0": 2.57, "r²SCAN": 2.65, "PBEsol": 2.86}, "η_in_HSE06": 0.27}, {"nucleus": "¹⁷O", "count": 1, "role": "the one with the most spin in HSE06", "place_Å": "0.01 -0.04 1.92", "neighbours": "1 Al at 1.92 Å, 1 Ti at 2.16 Å and 3 Sr at 2.75 to 2.81 Å", "spin_on_each_atom": {"HSE06": 0.72, "DD-PBE0": 0.641, "r²SCAN": 0.539, "PBEsol": 0.406}, "spin_in_its_sphere_in_HSE06": {"s": 0.01, "p": 0.585}, "isotropic_a_MHz": {"HSE06": -40.5, "DD-PBE0": -32.3, "r²SCAN": -63.6, "PBEsol": -15.7}, "core's_part_of_a_in_HSE06_MHz": 92.5, "axial_b_MHz": {"HSE06": -108, "DD-PBE0": -97.3, "r²SCAN": -82.0, "PBEsol": -59.7}, "principal_values_in_HSE06_MHz": [-257, 68.0, 67.8], "axis_of_b_in_HSE06": "0.72 0.70 0.03", "quadrupole_coupling_eQVzz/h_MHz": {"HSE06": -12.9, "DD-PBE0": -11.3, "r²SCAN": -9.1, "PBEsol": -6.16}, "η_in_HSE06": 0.29}, {"nucleus": "¹⁷O", "count": 1, "place_Å": "-1.35 -1.33 0.10", "from_the_nearest_atom_with_the_most_spin_Å": 2.61, "neighbours": "1 Al at 1.90 Å, 1 Ti at 1.96 Å and 4 Sr at 2.75 to 2.78 Å", "spin_on_each_atom": {"HSE06": 0.096, "DD-PBE0": 0.112, "r²SCAN": 0.116, "PBEsol": 0.111}, "spin_in_its_sphere_in_HSE06": {"s": 0.003, "p": 0.086}, "isotropic_a_MHz": {"HSE06": -14.0, "DD-PBE0": -12.3, "r²SCAN": -18.2, "PBEsol": -7.62}, "core's_part_of_a_in_HSE06_MHz": 14.1, "axial_b_MHz": {"HSE06": -16.4, "DD-PBE0": -18.5, "r²SCAN": -18.9, "PBEsol": -17.1}, "principal_values_in_HSE06_MHz": [-46.7, 2.59, 2.26], "axis_of_b_in_HSE06": "0.31 0.28 0.91", "quadrupole_coupling_eQVzz/h_MHz": {"HSE06": 2.09, "DD-PBE0": 2.16, "r²SCAN": 2.1, "PBEsol": 1.84}, "η_in_HSE06": 0.98}, {"nucleus": "¹⁷O", "count": 1, "place_Å": "1.37 1.33 0.15", "from_the_nearest_atom_with_the_most_spin_Å": 2.62, "neighbours": "1 Al at 1.91 Å, 1 Ti at 1.91 Å and 3 Sr at 2.74 to 2.78 Å", "spin_on_each_atom": {"HSE06": 0.067, "DD-PBE0": 0.076, "r²SCAN": 0.082, "PBEsol": 0.08}, "spin_in_its_sphere_in_HSE06": {"s": 0.002, "p": 0.061}, "isotropic_a_MHz": {"HSE06": -11.5, "DD-PBE0": -9.99, "r²SCAN": -14.0, "PBEsol": -6.23}, "core's_part_of_a_in_HSE06_MHz": 9.94, "axial_b_MHz": {"HSE06": -11.7, "DD-PBE0": -12.9, "r²SCAN": -13.6, "PBEsol": -12.5}, "principal_values_in_HSE06_MHz": [-34.9, 0.21, 0.0], "axis_of_b_in_HSE06": "-0.30 -0.30 0.91", "quadrupole_coupling_eQVzz/h_MHz": {"HSE06": 1.62, "DD-PBE0": 1.63, "r²SCAN": 1.6, "PBEsol": 1.37}, "η_in_HSE06": 0.96}, {"nucleus": "¹⁷O", "count": 1, "place_Å": "1.36 1.36 3.83", "from_the_nearest_atom_with_the_most_spin_Å": 2.72, "neighbours": "2 Ti at 1.95 to 2.01 Å and 2 Sr at 2.64 to 2.65 Å", "spin_on_each_atom": {"HSE06": 0.066, "DD-PBE0": 0.076, "r²SCAN": 0.081, "PBEsol": 0.082}, "spin_in_its_sphere_in_HSE06": {"s": 0.002, "p": 0.061}, "isotropic_a_MHz": {"HSE06": -9.46, "DD-PBE0": -8.07, "r²SCAN": -12.1, "PBEsol": -4.71}, "core's_part_of_a_in_HSE06_MHz": 9.93, "axial_b_MHz": {"HSE06": -11.4, "DD-PBE0": -12.8, "r²SCAN": -13.3, "PBEsol": -12.7}, "principal_values_in_HSE06_MHz": [-32.3, 2.08, 1.89], "axis_of_b_in_HSE06": "0.27 0.30 0.91", "quadrupole_coupling_eQVzz/h_MHz": {"HSE06": -1.72, "DD-PBE0": -1.65, "r²SCAN": -1.5, "PBEsol": -1.23}, "η_in_HSE06": 0.82}, {"nucleus": "¹⁷O", "count": 1, "place_Å": "-1.31 -1.38 3.89", "from_the_nearest_atom_with_the_most_spin_Å": 2.72, "neighbours": "2 Ti at 1.91 to 2.04 Å and 2 Sr at 2.65 to 2.73 Å", "spin_on_each_atom": {"HSE06": 0.056, "DD-PBE0": 0.063, "r²SCAN": 0.068, "PBEsol": 0.07}, "spin_in_its_sphere_in_HSE06": {"s": 0.001, "p": 0.051}, "isotropic_a_MHz": {"HSE06": -8.1, "DD-PBE0": -6.86, "r²SCAN": -10.3, "PBEsol": -4.21}, "core's_part_of_a_in_HSE06_MHz": 8.31, "axial_b_MHz": {"HSE06": -9.62, "DD-PBE0": -10.6, "r²SCAN": -11.2, "PBEsol": -10.9}, "principal_values_in_HSE06_MHz": [-27.3, 1.64, 1.42], "axis_of_b_in_HSE06": "-0.25 -0.28 0.93", "quadrupole_coupling_eQVzz/h_MHz": {"HSE06": -1.54, "DD-PBE0": -1.45, "r²SCAN": -1.32, "PBEsol": -1.1}, "η_in_HSE06": 0.84}, {"nucleus": "⁸⁷Sr", "count": 2, "place_Å": "2.79 -0.02 2.07", "from_the_nearest_atom_with_the_most_spin_Å": 2.79, "neighbours": "12 O at 2.65 to 2.86 Å", "spin_on_each_atom": {"HSE06": -0.002, "DD-PBE0": -0.002, "r²SCAN": -0.002, "PBEsol": -0.001}, "spin_in_its_sphere_in_HSE06": {"s": -0.002, "d": -0.002}, "isotropic_a_MHz": {"HSE06": 3.18, "DD-PBE0": 3.18, "r²SCAN": 3.6, "PBEsol": 2.17}, "axial_b_MHz": {"HSE06": -0.29, "DD-PBE0": -0.23, "r²SCAN": -0.18, "PBEsol": -0.11}, "principal_values_in_HSE06_MHz": [3.54, 3.42, 2.59], "axis_of_b_in_HSE06": "0.92 0.36 0.12", "quadrupole_coupling_eQVzz/h_MHz": {"HSE06": 9.57, "DD-PBE0": 7.63, "r²SCAN": 6.24, "PBEsol": 3.91}, "η_in_HSE06": 0.63}, {"nucleus": "⁴⁷Ti", "count": 1, "place_Å": "-0.02 0.01 4.08", "from_the_nearest_atom_with_the_most_spin_Å": 2.16, "neighbours": "6 O at 1.82 to 2.16 Å", "spin_on_each_atom": {"HSE06": -0.02, "DD-PBE0": -0.019, "r²SCAN": -0.019, "PBEsol": -0.015}, "spin_in_its_sphere_in_HSE06": {"s": -0.001, "p": -0.002, "d": -0.017}, "isotropic_a_MHz": {"HSE06": 2.43, "DD-PBE0": 2.18, "r²SCAN": 2.88, "PBEsol": 1.64}, "core's_part_of_a_in_HSE06_MHz": -0.87, "axial_b_MHz": {"HSE06": -0.17, "DD-PBE0": -0.15, "r²SCAN": -0.17, "PBEsol": -0.08}, "principal_values_in_HSE06_MHz": [2.69, 2.51, 2.09], "axis_of_b_in_HSE06": "-0.71 0.71 0.00", "quadrupole_coupling_eQVzz/h_MHz": {"HSE06": 16.1, "DD-PBE0": 14.1, "r²SCAN": 12.0, "PBEsol": 8.24}, "η_in_HSE06": 0.99}], "agreement_between_methods": {"about": "Each is against HSE06. The overlap is 1 − Σ|s − s′|/Σ(|s| + |s′|) over all atoms, and is 1 where their spins are the same. The counts and the mean are over the shells above that have a principal value of 5 MHz or more in HSE06, and the mean is of the changes' sizes, in the principal value whose axis lies nearest to that of HSE06's largest.", "DD-PBE0": {"overlap_of_the_atoms'_spins": 0.92, "shells_with_the_same_sign_of_a": "6 of 6", "same_strongest_shell": true, "mean_change_in_the_largest_principal_value_percent": 5}, "r²SCAN": {"overlap_of_the_atoms'_spins": 0.82, "shells_with_the_same_sign_of_a": "6 of 6", "same_strongest_shell": true, "mean_change_in_the_largest_principal_value_percent": 17}, "PBEsol": {"overlap_of_the_atoms'_spins": 0.7, "shells_with_the_same_sign_of_a": "6 of 6", "same_strongest_shell": true, "mean_change_in_the_largest_principal_value_percent": 18}}, "host_crystal": {"space_group": "I4/mcm", "primitive_cell_Å": ["-5.5178 0.0000 0.0000", "0.0000 -5.5178 0.0000", "2.7589 2.7589 3.9129"], "supercell_matrix": [[-2, 1, 0], [-1, -1, 1], [2, 1, 3]], "nearest_image_Å": 12.3}, "run_times": ["a rough start in PBEsol or PBEsol+U, an HSE06 relaxation, and the couplings in HSE06 and then in the three other methods, in VASP (130 atoms): 7,292 s on 16 vCPUs (AMD EPYC)."]}